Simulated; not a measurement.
{"formula": "V3Ga", "space_group": "Pm-3n", "property": "sound speeds, the Debye temperature, and rough estimates of the thermal conductivity", "method": {"name": "Christoffel's equation for sound, starting from the crystal as relaxed in optB88-vdW", "program": "VASP 6.6.1", "run_in": "optB88-vdW", "by_quantity": ["Debye temperature, longitudinal speed of sound, transverse speed of sound: optB88-vdW, from the elastic constants"], "in_general": "The elastic constants, from strained cells in the ground state's own method, give the speeds and the Debye temperature. Cahill's model gives the conductivity of a glass, and Slack's formula a rough one for the crystal, with no scattering calculated and the anharmonicity guessed from Poisson's ratio. In our test on 51 measured crystals, with r²SCAN's elastic constants, Slack's was typically off by a factor of 2.6, either way. The ground state's own program gives the stresses. Our own scripts fit the elastic constants to them, and apply the published formulas."}, "structure": {"cell": {"a": 4.768}, "sites": [["V", "6c", 0.25, 0, 0.5], ["Ga", "2a", 0, 0, 0]], "relaxed_in": "optB88-vdW", "starting_structure": "a calculated one from the Materials Project"}, "values": {"longitudinal_sound_speed_of_a_polycrystal_in_km/s": 5.25, "shear_sound_speed_of_a_polycrystal_in_km/s": 1.27, "Debye_mean_of_the_sound_speeds_in_km/s": 1.44, "highest_sound_speed_in_any_direction_in_km/s": 5.32, "lowest_sound_speed_in_any_direction_in_km/s": 1.14, "acoustic_impedance_of_a_polycrystal_in_MRayl": 35.8, "Debye_temperature_from_the_elastic_constants_in_K": 180, "least_lattice_thermal_conductivity_at_300_K_by_Cahill's_model_in_W/(m_K)": 0.67, "lattice_thermal_conductivity_at_300_K_by_Slack's_formula_in_W/(m_K)": null}, "notes_on_the_results": {"notes": ["Sound, from the elastic constants by VASP's optB88-vdW: in a polycrystal 5.25 km/s lengthwise and 1.27 in shear, from a bulk modulus of 173 GPa, a shear modulus of 11.0 GPa and a density of 6.82 g/cm³. Its acoustic impedance is 35.8 MRayl.", "The three waves' speeds in km/s are 5.32, 1.14 and 1.14 along a. Over all directions they range from 1.14 to 5.32.", "Debye temperature: 180 K, from a mean speed of 1.44 km/s, which is over the single crystal's directions and weights the slowest waves most.", "Cahill's model gives 0.67 W/(m K) at 300 K for the conductivity that its lattice would have as a glass, which is roughly the least that it could have.", "In optB88-vdW it is a metal, whose electrons carry and scatter heat, so Slack's estimate is left out."]}, "run_times": {"this_calculation": ["The learned potential PET-OMat, finite-difference Hessian to precondition DFT's relaxation, 2 runs (8 atoms): 8 s each on 4 vCPUs (Intel Xeon).", "VASP, optB88-vdW relaxation in a fixed cell for the elastic constants, 2 runs (8 atoms, 14×14×14 k-mesh): 18 min (4 steps) and 33 min (5 steps) on 16 vCPUs (AMD EPYC).", "Together these used 14 vCPU-hours."]}}